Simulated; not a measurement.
{"formula": "NaBiIn2Cl6", "space_group": "P2_1/c", "property": "electric field gradients and quadrupole couplings", "method": {"name": "r²SCAN+rVV10", "program": "dft", "known_error": "In our tests on 74 crystals, 83 quadrupole couplings of various elements lay typically 10% from the measured ones, and within 25% four times in five, though small ones can be far off."}, "notes": ["The gradients are for atoms at rest. Vzz is the tensor's principal value of largest size. A coupling is the size of eQVzz/h, for the isotope's tabulated quadrupole moment Q (Stone, IAEA, INDC(NDS)-0833, 2021, and for Bi arXiv:2503.19488). A site's number counts its element's sites in the structure's order. The gradients are calculated with harder PAW data than usual, which can change the gradients at elements other than Bi by about a tenth.", "Spin–orbit coupling is left out, which can move the gradients at and beside Bi and In. In our tests it moved some heavy elements' by next to nothing, and Bi's in Bi₂Se₃ by over half.", "The remaining notes are on the crystal's structure and ground state.", "Without spin–orbit coupling, the gap in r²SCAN+rVV10 of a compound of Pb, Bi or Po can be far wider than the real one, as it is in PbTe and Bi₂Te₃.", "With spin–orbit coupling a gap in r²SCAN+rVV10 is usually too narrow, so it needn't be nearer the real one than the gap without."], "structure": {"cell": {"a": 7.001, "b": 7.729, "c": 12.495, "beta": 122.95}, "sites": [["Na", "2a", 0, 0, 0], ["Bi", "2d", 0.5, 0, 0.5], ["In", "4e", 0.2205, 0.0808, 0.7495], ["Cl", "4e", 0.1318, 0.1818, 0.4565], ["Cl", "4e", 0.2808, 0.6932, 0.4541], ["Cl", "4e", 0.356, 0.0227, 0.2501]], "relaxed_in": "r²SCAN+rVV10", "starting_structure": "a calculated one from the Alexandria database"}, "values": {"sites": {"Na": {"Vzz_1e21_V_per_m2": 0.22, "asymmetry": 0.64, "isotope": "23Na", "quadrupole_coupling_size_MHz": 0.55, "highest_NQR_line_MHz": 0.293}, "Bi": {"Vzz_1e21_V_per_m2": 3.53, "asymmetry": 0.71, "Vzz_axis": "towards a neighbouring Cl", "isotope": "209Bi", "quadrupole_coupling_size_MHz": 36.0, "highest_NQR_line_MHz": 5.75}, "In": {"Vzz_1e21_V_per_m2": -0.98, "asymmetry": 0.68, "isotope": "115In", "quadrupole_coupling_size_MHz": 18.3, "highest_NQR_line_MHz": 2.93}, "Cl1": {"Vzz_1e21_V_per_m2": 7.98, "asymmetry": 0.14, "isotope": "35Cl", "quadrupole_coupling_size_MHz": 15.8, "highest_NQR_line_MHz": 7.91}, "Cl2": {"Vzz_1e21_V_per_m2": 9.12, "asymmetry": 0.1, "isotope": "35Cl", "quadrupole_coupling_size_MHz": 18.0, "highest_NQR_line_MHz": 9.02}, "Cl3": {"Vzz_1e21_V_per_m2": 7.67, "asymmetry": 0.48, "isotope": "35Cl", "quadrupole_coupling_size_MHz": 15.1, "highest_NQR_line_MHz": 7.86}}}, "ground_state": {"method": "r²SCAN+rVV10", "program": "dft", "energy_above_hull_meV_per_atom": 91, "magnetic_order": "none"}, "notes_on_the_results": {"notes": ["By Löwdin's projections, Bi's p orbital along the axis of Vzz holds 0.59 electrons, and the two across it 0.60 each on average. These counts move charge from anions to cations, so they compare only between sites with like neighbours, and to about 0.03 electron. In our tests an imbalance of under 0.2 electron followed the gradient poorly."]}, "run_times": {"this_property": ["r²SCAN+rVV10 single point with electric field gradients (20 atoms, 72 k-points, 800 eV cutoff): 32 s on 16 vCPUs (Intel Xeon).", "r²SCAN+rVV10 single point (20 atoms, 72 k-points): 15 s on 16 vCPUs (Intel Xeon).", "Together these used 13 vCPU-minutes."]}}